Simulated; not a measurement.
{"formula": "NdAlGe", "space_group": "I4_1md", "property": "relaxed structure and ground state", "method": {"name": "revPBE", "program": "our DFT code", "in_general": "The crystal is relaxed with density functional theory in our DFT code, a plane-wave PAW code, using revPBE, a GGA functional, with spin. DFT starts from a learned potential's guess (PET-MAD or PET-OMat) where that lies near the starting structure, and from the starting structure too where the guess goes far. A few collinear magnetic orders are tried wherever a moment survives, and the relaxation keeps the starting symmetry unless such an order lowers it. All this is at 0 K, for perfectly ordered crystals, without zero-point energy, spin–orbit coupling, a Hubbard U or long-range dispersion forces.", "caveats": ["Holding 4f in the core can leave false steps in formation energy against La and Lu, which keep it in the valence. We haven't measured them in revPBE. A frozen 4f shell overstates the lanthanides' contraction. In our r²SCAN tests against measured cells, insulators' volumes were typically 2% too large with Pr or Nd and 1 to 2% too small with Dy to Tm, against 0.5% too large with Y, La or Lu.", "Our PAW files hold the 4f electrons of Nd in the core, as those of a trivalent ion, so its 4f moments and levels are left out unless a method treats that shell by name."]}, "notes": ["Nd is calculated as trivalent, with its 4f electrons held in the core, so their moment and levels are left out. Its PAW file is pslibrary's, regenerated by Quantum ESPRESSO 7.5's atomic code with an added f projector that was set by agreement with VASP.", "Holding 4f in the core can leave false steps in formation energy against La and Lu, which keep it in the valence. We haven't measured them in revPBE. A frozen 4f shell overstates the lanthanides' contraction. In our r²SCAN tests against measured cells, insulators' volumes were typically 2% too large with Pr or Nd and 1 to 2% too small with Dy to Tm, against 0.5% too large with Y, La or Lu."], "structure": {"cell": {"a": 4.301, "c": 14.834}, "sites": [["Nd", "4a", 0, 0, 0], ["Al", "4a", 0, 0, 0.4158], ["Ge", "4a", 0, 0, 0.582]], "relaxed_in": "revPBE", "starting_structure": "a calculated one from the Materials Project", "before_relaxation": {"space_group": "I4_1md", "cell": {"a": 4.268, "c": 14.655}, "sites": [["Nd", "4a", 0, 0, 0], ["Al", "4a", 0, 0, 0.416], ["Ge", "4a", 0, 0, 0.5821]]}}, "values": {"volume_Å3_per_atom": 22.87, "density_g_per_cm3": 5.9, "formation_energy_eV_per_atom": -0.663, "band_gap_eV": 0.0, "magnetic_order_without_4f_moments": "none"}, "notes_on_the_results": {"notes": ["Relaxed NdAlGe: space group I4_1md, 6 atoms in the primitive cell, 22.87 Å³ per atom, 5.90 g/cm³", "Neighbours: Nd has 6 Al (2 at 3.27 and 4 at 3.29 Å) and 6 Ge (4 at 3.28 and 2 at 3.29 Å). Al has 3 Ge (1 at 2.47 and 2 at 2.48 Å) and 6 Nd (2 at 3.27 and 4 at 3.29 Å). Ge has 3 Al (1 at 2.47 and 2 at 2.48 Å) and 6 Nd (4 at 3.28 and 2 at 3.29 Å).", "Formation energy: −0.663 eV per atom, from double hcp Nd (space group P6_3/mmc), fcc Al (space group Fm-3m) and Ge (space group Fd-3m).", "Magnetism: no moments. No lower state came from starting with parallel spins. Nd's 4f moment is left out, since its 4f electrons are held in the core.", "Band gap (revPBE): none, as the valence and conduction bands overlap, by at least 0.24 eV. The density of states at the Fermi level, averaged over about 0.1 eV, is 0.08 per eV per atom."]}, "run_times": {"this_calculation": ["Our DFT code, revPBE single point, 5 runs (6 atoms): from 3 s (243 k-points, light settings) to 9 s (243 k-points, spin-polarised, light settings) on 4 vCPUs (AMD EPYC), summing to 31 s.", "Our DFT code, revPBE relaxation, 2 runs (6 atoms): 9 s (147 k-points, 5 steps) and 14 s (288 k-points, 3 steps) on 4 vCPUs (AMD EPYC).", "Our DFT code, revPBE single point with band energies, 3 runs (6 atoms, 400 k-points): from 5 s (bands at 11 k-points) to 14 s (bands at 172 k-points) on 4 vCPUs (AMD EPYC), summing to 25 s.", "Our DFT code, revPBE single point with band energies (6 atoms, 400 k-points, bands at 546 k-points): 8 s on 16 vCPUs (AMD EPYC).", "Together these used 7.4 vCPU-minutes."]}}